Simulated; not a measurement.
{"formula": "Ag2PdRuF8", "space_group": "P-1", "property": "Bader charges", "method": {"name": "r²SCAN, with Bader's analysis of the density", "program": "our DFT code", "known_error": "In our tests on over 100 crystals, our DFT code's and VASP's mean charges of an element differed by 0.01 e in the median, and by about 0.3 e at most, in perchlorates, where our DFT code's match a calculation with all the electrons."}, "notes": ["A Bader charge is not an oxidation state: in a salt it's usually smaller, and in an alloy it also counts how the atoms share the space.", "Our own script averages the atoms' charges, and gives any maximum of the density on a bond between two like atoms of a non-metal or metalloid to those atoms.", "The remaining notes are on the crystal's structure and ground state.", "r²SCAN can choose the wrong magnetic order, or give one to a crystal that really has none."], "caution": "The crystal's structure or ground state is in some doubt; see the notes after the results.", "structure": {"cell": {"a": 4.75, "b": 5.235, "c": 7.03, "alpha": 87.22, "beta": 90.59, "gamma": 87.19}, "sites": [["Ag", "2i", 0.4451, 0.5186, 0.7444], ["Pd", "1a", 0, 0, 0], ["Ru", "1b", 0, 0, 0.5], ["F", "2i", 0.148, 0.1227, 0.7407], ["F", "2i", 0.1112, 0.2962, 0.3497], ["F", "2i", 0.3007, 0.7296, 1.0144], ["F", "2i", 0.3385, 0.8036, 0.4614]], "relaxed_in": "r²SCAN", "starting_structure": "a calculated one from the Alexandria database"}, "values": {"mean_charges_e": {"Ag": 0.88, "Pd": 1.14, "Ru": 2.18, "F": -0.63}, "mean_basin_volumes_Å3": {"Ag": 18.9, "Pd": 19.1, "Ru": 10.6, "F": 13.3}}, "ground_state": {"method": "r²SCAN", "program": "our DFT code", "energy_above_hull_meV_per_atom": 36, "magnetic_order": "antiferromagnetic"}, "notes_on_the_results": {"notes": ["The remaining notes are on the crystal's structure and ground state.", "Without a U, the gap in r²SCAN of a compound with moments on an open d shell can be several times too narrow.", "The ground state leaves out spin–orbit coupling, which is strong on Ru, and can change or remove the moments, and with them the order and any gap."]}, "run_times": {"this_property": ["Our DFT code, r²SCAN single point with Bader charges (24 atoms, 112 k-points, spin-polarised): 49 s on 16 vCPUs (AMD EPYC)."]}}